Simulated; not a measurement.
{"formula": "Li4TiTcO6", "space_group": "C2", "property": "magnetic ground state among collinear orders", "method": {"name": "r²SCAN", "program": "dft", "known_error": "On insulators without a U in our tests, it told rightly whether a magnet has a net moment or is an antiferromagnet in 124 of 135, missed measured ordered moments by 0.4 μB on average, and gave an order to 9 of 22 that really have none. Its competing phases and elements may have used any of our builds. Put on one zero, their energies agreed within 0.13 meV per atom in nine of ten, but about one magnetic run in fifty ended in another state."}, "notes": ["The moments are spins alone, and a site's is that within a sphere whose radius is about 0.4 of its atom's shortest bond. That holds only a third to three quarters of a 4d or 5d ion's spin.", "A label such as O1 counts that element's sites, in the structure's order."], "caution": "Some of these results are doubtful; see the notes after them.", "structure": {"cell": {"a": 5.096, "b": 8.808, "c": 5.1, "beta": 109.64}, "sites": [["Li", "2a", 0, 0, 0], ["Li", "2a", 0, 0.3178, 0], ["Li", "2a", 0, 0.6565, 0], ["Li", "2b", 0, 0.1583, 0.5], ["Ti", "2b", 0, 0.4906, 0.5], ["Tc", "2b", 0, 0.8254, 0.5], ["O", "4c", 0.2276, 0.6551, 0.7343], ["O", "4c", 0.242, 0.4854, 0.27], ["O", "4c", 0.2473, 0.3357, 0.7312]], "relaxed_in": "r²SCAN", "starting_structure": "a calculated one from the Open Quantum Materials Database"}, "values": {"magnetic_order": "antiferromagnetic", "kind_of_order_is_decided_in_this_method": true, "net_moment_μB_per_formula_unit": 0.0, "site_moments_μB": {"Tc": [1.68, -1.68], "O1": [0.08, -0.08], "O2": [0.08, -0.08], "O3": [0.08, -0.08]}, "list_of_orders": [{"order": "the ground state's order (spins opposed in 1/4 of the Tc–Tc pairs at 5.09 Å and all at 5.87 Å)", "energy_meV_per_magnetic_atom": -3.5}, {"order": "spins opposed in half of the Tc–Tc pairs at 5.09 Å and all at 5.87 Å", "energy_meV_per_magnetic_atom": -1.1}, {"order": "spins opposed in 3/4 of the Tc–Tc pairs at 5.09 Å and all at 5.87 Å", "energy_meV_per_magnetic_atom": -0.9}, {"order": "parallel spins", "energy_meV_per_magnetic_atom": 0}]}, "ground_state": {"method": "r²SCAN", "program": "dft", "energy_above_hull_meV_per_atom": 18}, "notes_on_the_results": {"notes": ["By their coarse meshes of k-points, the list's energies can be several meV off.", "Spins are opposed in 1/4 of the Tc–Tc pairs at 5.09 Å and in all at 5.87 Å. The spins form alternating (001) layers, 4.8 Å apart.", "This is the lowest state found from seven collinear starts. The list's distances and energies, per Tc, are from rougher runs with fewer k-points, on the structure relaxed from parallel spins. With the full k-points, and relaxed only where that promised a gain, this state lies 3.5 meV per Tc below parallel spins. Relaxing this order promised next to no gain, so its structure is the one to which the parallel start relaxed. The list leaves out further states, from +0.6 up.", "Without a U, the gap in r²SCAN of a compound with moments on an open d shell can be several times too narrow."]}}